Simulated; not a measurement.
{"formula": "Na3Fe2SnO6", "space_group": "C2", "property": "band gap", "method": {"name": "HSE06, without phonons or spin–orbit coupling, but for the values that name the coupling", "program": "dft", "known_error": "In our tests on 44 magnetic insulators of 3d metals, HSE06 missed the measured gap, mostly an edge of absorption, by 0.7 eV on average, and was usually too wide."}, "notes": ["Whether the gap is direct is judged in the zone of the magnetic cell, which is twice as large as the crystal's primitive cell and folds its bands.", "That is with the moments along c, and is only an estimate, since a magnet's band edges may be other states in the two methods.", "The remaining notes are on the crystal's structure and ground state.", "r²SCAN+U can choose the wrong magnetic order, or give one to a crystal that really has none.", "With a U, an order of the d orbitals can distort a crystal far more than it really does."], "caution": "The crystal's structure or ground state is in some doubt; see the notes after the results.", "values": {"band_gap_eV": 1.9, "gap_type": "direct", "least_direct_gap_eV": 1.9, "band_gap_with_spin_orbit_eV": 1.9, "sizes_of_the_largest_moments_within_atomic_spheres_μB": {"Fe": 4.05, "O": 0.14}}, "structure": {"cell": {"a": 5.361, "b": 9.391, "c": 5.641, "beta": 108}, "sites": [["Na", "2a", 0, 0, 0], ["Na", "2a", 0, 0.3238, 0], ["Na", "2a", 0, 0.6682, 0], ["Fe", "2b", 0, 0.1633, 0.5], ["Fe", "2b", 0, 0.8342, 0.5], ["Sn", "2b", 0, 0.4965, 0.5], ["O", "4c", 0.2266, 0.664, 0.7013], ["O", "4c", 0.244, 0.9876, 0.7114], ["O", "4c", 0.2456, 0.3388, 0.7071]], "relaxed_in": "r²SCAN+U (U = 2.5 eV on Fe)", "starting_structure": "a calculated one from the Alexandria database"}, "ground_state": {"method": "r²SCAN+U", "program": "dft", "energy_above_hull_meV_per_atom": 1, "band_gap_eV": 1.44, "band_gap_with_spin_orbit_eV": 1.44, "magnetic_order": "antiferromagnetic"}, "notes_on_the_results": {"notes": ["Spin–orbit coupling doesn't change the gap in r²SCAN+U on this structure, and so is taken not to change HSE06's.", "The remaining notes are on the crystal's structure and ground state.", "The crystal's relaxation began in space group C2/m with 12 atoms in the primitive cell, and didn't keep that symmetry.", "The lowest calculated mixture of competing phases rests on the fitted energy of Fe, with which that metal's compounds are usually off by 0.1 eV for each of its atoms, and seldom by over 0.3. Alloys and other metal-rich compounds of Fe are left out in r²SCAN+U, and one of them might lower the mixture."]}, "run_times": {"this_property": ["HSE06 single point with band energies, 2 runs (24 atoms, 32 k-points, bands at 6 k-points, spin-polarised): 3.5 to 5.8 min each on 16 vCPUs (Intel Xeon).", "PBEsol+U single point, 2 runs (24 atoms, 12 k-points, spin-polarised): 11 to 20 s each on 4 vCPUs (Intel Xeon).", "PBEsol+U search for the lowest filling of the orbitals (24 atoms, 12 k-points, spin-polarised, light settings): 58 s on 4 vCPUs (Intel Xeon).", "Together these used 2.6 vCPU-hours."]}}